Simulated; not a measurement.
{"formula": "MgCdNp2O8", "space_group": "Cmmm", "property": "magnetic ground state among collinear orders", "method": {"name": "r²SCAN", "program": "dft", "known_error": "On compounds of Ce, Yb and the actinides in our tests, it told rightly whether a magnet has a net moment or is an antiferromagnet in 29 of 41, and gave moments to 30 of 43 that have no magnetic order."}, "notes": ["The moments are spins alone, and a site's is that within a sphere whose radius is about 0.4 of its atom's shortest bond.", "A label such as O3 counts that element's sites, in the structure's order.", "The values with spin–orbit coupling rest on a further run, with no atom moved and the spins started along c. All the others leave it out. A small change in an actinide's spin doesn't show that the coupling matters little.", "A partly filled 5f shell has several states in r²SCAN, and a calculation can end in one that is up to 0.1 eV per atom above the lowest, with another gap and another ranking of the magnetic orders.", "The moments on neptunium are the spins alone, without the orbital moment, which opposes the spin and is usually as large or larger. The real moments on neptunium, and their order, may be quite different, or they may vanish.", "r²SCAN puts the filled 5f levels of neptunium too high and the empty ones too low, so the real gap may be much wider than r²SCAN's, as it was by 1.5 to 2 eV in our tests of three dioxides.", "With spin–orbit coupling a gap in r²SCAN is usually too narrow, so it needn't be nearer the real one than the gap without."], "caution": "Some of these results are doubtful; see the notes after them.", "values": {"magnetic_order": "antiferromagnetic", "kind_of_order_is_decided_in_this_method": true, "net_moment_μB_per_formula_unit": 0.0, "site_moments_μB": {"Np": [0.94, -0.94], "O3": [0.04, -0.04]}, "with_spin_orbit": {"sizes_of_spin_moments_μB": {"Np": 0.86}}, "without_it_on_the_same_k_points": {"sizes_of_spin_moments_μB": {"Np": 0.94}}, "list_of_orders": [{"order": "spins opposed in all of the Np–Np pairs at 3.41 Å, all at 3.53 Å, half at 4.77 Å, all at 6.63 Å and none at 6.87 Å", "energy_meV_per_magnetic_atom": -6.9}, {"order": "the ground state's order (spins opposed in all of the Np–Np pairs at 3.41 Å, all at 3.53 Å, half at 4.77 Å, all at 6.63 Å and all at 6.87 Å)", "energy_meV_per_magnetic_atom": -6.9}, {"order": "spins opposed in all of the Np–Np pairs at 3.41 Å, all at 3.53 Å, none at 4.77 Å, none at 6.63 Å and none at 6.87 Å", "energy_meV_per_magnetic_atom": -6.4}, {"order": "spins opposed in all of the Np–Np pairs at 3.41 Å, all at 3.53 Å, half at 4.77 Å, none at 6.63 Å and all at 6.87 Å", "energy_meV_per_magnetic_atom": -6.4}, {"order": "parallel spins", "energy_meV_per_magnetic_atom": 0}]}, "structure": {"cell": {"a": 6.628, "b": 6.867, "c": 6.946}, "sites": [["Mg", "2a", 0, 0, 0], ["Cd", "2d", 0, 0, 0.5], ["Np", "4l", 0, 0.5, 0.2457], ["O", "4i", 0, 0.3094, 0], ["O", "4j", 0, 0.3182, 0.5], ["O", "8o", 0.2103, 0, 0.2346]], "relaxed_in": "r²SCAN", "starting_structure": "a calculated one from the Alexandria database"}, "ground_state": {"method": "r²SCAN", "program": "dft", "energy_above_hull_meV_per_atom": 8}, "notes_on_the_results": {"notes": ["By their coarse meshes of k-points, the list's energies can be several meV off.", "Spins are opposed in all of the Np–Np pairs at 3.41 Å and in all at 3.53 Å. The spins form alternating (112) layers, 2.8 Å apart.", "This is the lowest state found from 15 collinear starts. The list's distances and energies, per Np, are from rougher runs with fewer k-points, on the structure relaxed from parallel spins. With the full k-points, and relaxed only where that promised a gain, this state lies 6.9 meV per Np below parallel spins. Relaxing this order promised next to no gain, so its structure is the one to which the parallel start relaxed. The list leaves out further states, from −6.2 up."]}}